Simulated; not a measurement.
{"formula": "MnSiO3", "space_group": "C2/c", "property": "relaxed structure and ground state", "method": {"name": "vdW-DF-cx", "program": "VASP 6.6.1", "in_general": "The crystal is relaxed with density functional theory in VASP, a plane-wave PAW code, using vdW-DF-cx, a nonlocal van der Waals functional, with spin. DFT starts from a learned potential's guess (PET-MAD or PET-OMat) where that lies near the starting structure, and from the starting structure too where the guess goes far. A few collinear magnetic orders are tried wherever a moment survives, and the relaxation keeps the starting symmetry unless such an order lowers it. All this is at 0 K, for perfectly ordered crystals, without zero-point energy, spin–orbit coupling or a Hubbard U. VASP gives the energies, forces and stresses, and our own optimiser moves the atoms and the cell, with the stress corrected for the finite cutoff.", "caveats": ["This functional's exchange is a GGA's, which makes a magnetic insulator's gap far too narrow, or closes it. In our test rev-vdW-DF2 gave NiCl₂ 1.0 eV, where HSE06 gave 4.2."]}, "notes": ["This functional's exchange is a GGA's, which makes a magnetic insulator's gap far too narrow, or closes it. In our test rev-vdW-DF2 gave NiCl₂ 1.0 eV, where HSE06 gave 4.2."], "structure": {"cell": {"a": 9.869, "b": 9.327, "c": 5.305, "beta": 109.14}, "sites": [["Mn", "4e", 0, 0.1091, 0.25], ["Mn", "4e", 0, 0.7549, 0.25], ["Si", "8f", 0.1992, 0.4164, 0.2372], ["O", "8f", 0.1247, 0.0839, 0.6554], ["O", "8f", 0.1256, 0.2625, 0.1308], ["O", "8f", 0.1441, 0.4694, 0.4846]], "relaxed_in": "vdW-DF-cx", "starting_structure": "a measured one from the Crystallography Open Database", "before_relaxation": {"space_group": "P2_1/c", "cell": {"a": 9.627, "b": 9.179, "c": 5.298, "beta": 103.29}, "sites": [["Mn", "4e", 0.2465, 0.0181, 0.4757], ["Mn", "4e", 0.249, 0.6507, 0.4809], ["Si", "4e", 0.0498, 0.1646, 0.805], ["Si", "4e", 0.4569, 0.1615, 0.2431], ["O", "4e", 0.1017, 0.2106, 0.1166], ["O", "4e", 0.1226, 0.659, 0.768], ["O", "4e", 0.1294, 0.0185, 0.7544], ["O", "4e", 0.3709, 0.6587, 0.1921], ["O", "4e", 0.3794, 0.0058, 0.2156], ["O", "4e", 0.3976, 0.2367, 0.4846]]}}, "values": {"volume_Å3_per_atom": 11.53, "density_g_per_cm3": 3.77, "formation_energy_eV_per_atom": -2.272, "band_gap_eV": 1.91, "least_direct_gap_eV": 1.91, "magnetic_order": "antiferromagnetic", "net_spin_moment_μB_per_formula_unit": 0.0, "largest_atomic_spin_moment_μB": 4.07}, "measured": ["The calculation began from the structure of COD 1544671 (Tokonami et al., Mineralogical Journal 9, 424, 1979)."], "notes_on_the_results": {"notes": ["Relaxed MnSiO₃: space group C2/c, 20 atoms in the primitive cell, 11.53 Å³ per atom, 3.77 g/cm³", "The crystal began in space group P2_1/c with 40 atoms in the primitive cell, and ended within 0.03 Å of this higher symmetry.", "Neighbours: Mn1 has 6 O (2 at 2.11, 2 at 2.12 and 2 at 2.33 Å) [MnO₆ octahedron, uneven bonds, angles 79 to 100°]. Mn2 has 4 O (2 at 2.00 and 2 at 2.11 Å) [MnO₄, with angles of 89, 92, 95 and 171°]. Si has 4 O at 1.62 to 1.66 Å [SiO₄ tetrahedron, angles 107 to 115°]. O1 has 1 Si at 1.64 Å and 3 Mn (2 at 2.11 and 1 at 2.33 Å). O2 has 1 Si at 1.62 Å and 2 Mn at 2.00 and 2.12 Å. O3 has 2 Si at 1.65 and 1.66 Å (137° apart). The shortest Mn–Mn distance is 2.94 Å, Si–Si 3.08 Å and Mn–Si 3.12 Å.", "DFT ends in this structure both from the starting structure and from a learned potential's guess.", "Formation energy: −2.272 eV per atom, from antiferromagnetic fcc Mn (space group Fm-3m, not its usual form), Si (space group Fd-3m) and O₂ molecules.", "Magnetism: antiferromagnetic, with no net moment. Spins are opposed in all of the Mn1–Mn2 pairs at 2.94 Å and in all at 3.30 Å. The moments within atomic spheres, whose radii are about 0.4 of each atom's shortest bond and so grow with it, are Mn2 ±3.87, Mn1 ±4.07 μB.", "This is the lowest state found from 33 collinear starts. On the structure relaxed from parallel spins, rougher runs with fewer k-points give the states these energies in meV per Mn, by the share of pairs that are opposed: this order (all of Mn1–Mn2 at 3.05 Å, none of Mn1–Mn1 at 3.26 Å, all of Mn2–Mn2 at 4.79 Å and all at 6.33 Å), −44; all of Mn1–Mn2 at 3.05 Å, none of Mn1–Mn1 at 3.26 Å, half of Mn2–Mn2 at 4.79 Å and none at 6.33 Å, −43; all of Mn1–Mn2 at 3.05 Å, none of Mn1–Mn1 at 3.26 Å, half of Mn2–Mn2 at 4.79 Å and all at 6.33 Å, −43; parallel, 0. With each relaxed and with the full k-points, this state lies 60 meV per Mn below parallel spins. The list leaves out further states, from −43 up.", "Band gap (vdW-DF-cx): 1.91 eV, direct. That is in the zone of the magnetic cell, which is twice as large as the crystal's primitive cell and folds its bands."]}, "run_times": {"this_calculation": ["The learned potential PET-OMat, first guess at the structure, which DFT may not use (40 atoms): 13 s on 4 vCPUs (Intel Xeon).", "VASP, vdW-DF-cx single point, 36 runs (spin-polarised, light settings): from 2.6 min (40 atoms, 12 k-points) to 20 min (80 atoms, 6 k-points) on 32 vCPUs, summing to 3.2 h.", "The learned potential PET-OMat, finite-difference Hessian to precondition DFT's relaxation, 12 runs (40 atoms): 14 to 18 s each on 4 vCPUs (AMD EPYC), summing to 3.1 min.", "VASP, vdW-DF-cx relaxation, 12 runs (40 atoms, spin-polarised): from 12 min (12 k-points, 3 steps) to 63 min (12 k-points, 14 steps) on 32 vCPUs, summing to 5.0 h.", "VASP, vdW-DF-cx single point with band energies (40 atoms, 54 k-points, bands at 95 k-points, spin-polarised): 47 min on 32 vCPUs (AMD EPYC).", "Together these used 286 vCPU-hours."]}}